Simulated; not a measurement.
{"formula": "KMgP3O9", "space_group": "R3", "property": "spin–orbit splittings at the band edges", "method": {"name": "r²SCAN with spin–orbit coupling", "program": "dft", "known_error": "In our tests on 11 semiconductors with no atom heavier than tellurium, r²SCAN's split-off energies were typically 5% under the measured ones (in Carrier and Wei, arXiv:cond-mat/0403409), while its gaps are usually too narrow, and its spin splittings have had only one test against measurement (Sakano et al., arXiv:1205.3005)."}, "notes": ["The bands, and so the gap, were made self-consistent with spin–orbit coupling, with no atom moved.", "Coordinates of k are in the reciprocal axes of the conventional cell.", "The remaining notes are on the crystal's structure and ground state.", "The gap in r²SCAN is typically 20 to 30% too narrow, by our tests."], "values": {"r²SCAN_gap_without_the_coupling_eV": 6.4, "r²SCAN_gap_with_the_coupling_eV": 6.4, "valence_top_at": "near k = (0.5, −0.31, 0.22)", "conduction_bottom_at": "Γ", "valence_spin_splitting_meV": 5, "conduction_spin_splitting_meV": 0, "conduction_spin_splitting_coefficient_α_eV_Å": "under 0.05"}, "structure": {"cell": {"a": 10.184, "c": 7.005}, "sites": [["K", "3a", 0, 0, 0], ["Mg", "3a", 0, 0, 0.4917], ["P", "9b", 0.1031, 0.7595, 0.3594], ["O", "9b", 0.0526, 0.6979, 0.5728], ["O", "9b", 0.0769, 0.888, 0.3204], ["O", "9b", 0.188, 0.0779, 0.6656]], "relaxed_in": "r²SCAN", "starting_structure": "a calculated one from the Open Quantum Materials Database"}, "ground_state": {"method": "r²SCAN", "program": "dft", "energy_above_hull_meV_per_atom": 0, "magnetic_order": "none"}, "notes_on_the_results": {"notes": ["Without the coupling, neither edge is a threefold level that lies clear of the other bands, so no split-off energy is given.", "Spins at the valence edge: the band's two branches lie 5.0 meV apart. The edge is a valley away from the k-points at which time reversal makes them meet, so it has no linear coefficient.", "Spins at the conduction edge: the band's two branches lie within 1 meV of each other. Near Γ they have no splitting that is linear in k, or one with a coefficient under 0.05 eV Å."]}, "run_times": {"this_property": ["r²SCAN+SOC single point with band energies (14 atoms, 54 k-points, with a search for the band edges over many further k-points): 15 s on 16 vCPUs (AMD EPYC)."]}}